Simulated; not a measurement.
{"formula": "HfV2O7", "space_group": "Pa-3", "property": "point defect", "of": {"defect": "F on O's site", "site": ["O", "24d", 0.0634, 0.7039, 0.4078]}, "method": {"name": "HSE06 supercell at one k-point, with the atoms held where r²SCAN left them after a search in PBEsol, and corrected for its size", "program": "VASP 6.6.1, with our DFT code for the band gap and the permittivities, and pydefect 0.10.1 for the correction", "known_error": "Twenty donors' levels were 0.13 eV from measured ones on average, but the eight deeper than 0.1 eV were 0.3 off and the worst 1.2."}, "notes": ["Only the nearest neighbours are listed, so longer bonds may be left out.", "In such a compound of V, HSE06's gap may be too wide as well as too narrow, and the levels' depths err with it.", "The remaining notes are on the crystal's structure and ground state.", "In our tests on thirteen oxides of pentavalent V, the gap in r²SCAN was from 13% narrower than the measured one to 30% wider, and more often wider."], "caution": "Some of these results are doubtful; see the notes after them.", "structure": {"cell": {"a": 8.874}, "sites": [["Hf", "4a", 0, 0, 0], ["V", "8c", 0.3854, 0.3854, 0.3854], ["O", "4b", 0.5, 0.5, 0.5], ["O", "24d", 0.0634, 0.7039, 0.4078]], "relaxed_in": "r²SCAN", "starting_structure": "a calculated one from the Materials Project"}, "values": {"host_band_gap_eV": 4.14, "stable_charges": [1, 0], "further_charges_may_be_stable": true, "transition_levels": [{"charges": "+1/0", "above_valence_band_eV": 2.86, "below_conduction_band_eV": 1.29}]}, "ground_state": {"method": "r²SCAN", "program": "our DFT code", "energy_above_hull_meV_per_atom": 0, "magnetic_order": "none"}, "notes_on_the_results": {"notes": ["Charges from +1 to −1 were calculated, in a supercell of 80 atoms whose images lie 12.6 Å apart. There, at one mean-value k-point, away from Γ, VASP relaxed eleven defect structures with PBEsol, and then, with r²SCAN, the best at each charge that the defect held. A relaxation stops, often at its first step in the second functional, once it is predicted to gain under 4 meV more in the first or 8 meV in the second, and that gain is counted. One that runs out of steps may have up to 50 meV left. The size correction (after Kumagai and Oba) uses a static permittivity of 14.4. Of two sites it is on the one that is lowest at a charge of +1, by 0.61 eV in PBEsol. Its other charges were started only there, and on another site its levels may differ.", "VASP then ran HSE06 on two of the defect's structures and on the perfect cell, with the atoms held. Those are the states that were stable in r²SCAN or might become so, and the hybrid hasn't tested any other charge. The valence-band top is the perfect cell's highest level, moved by r²SCAN's step from its k-point to the true top, and the gap of 4.1 eV is HSE06's by our DFT code. These values leave out spin–orbit coupling, which hardly changes the ground state's gap.", "As the Fermi level rises through the gap, the defect's charge goes from +1 to 0. (+1/0) lies 2.86 eV above the valence-band top and 1.29 eV below the conduction-band bottom. No negative state was found to be stable in the gap.", "Counting from the valence-band top, the study from r²SCAN's energies, in the same gap, has (+1/0) at 3.17 eV.", "At a charge of +1, it has 1 V at 1.81 Å and 1 Hf at 2.18 Å, where O had 1 V at 1.68 Å and 1 Hf at 2.06 Å. At a charge of 0, with one unpaired electron and 82% of the atoms' spin on one V, it has 1 V at 1.87 Å and 1 Hf at 2.12 Å, where O had 1 V at 1.68 Å and 1 Hf at 2.06 Å.", "At a charge of 0, HSE06 leaves a force of 1.7 eV/Å, net of any in the perfect cell, on an atom, so that state might gain up to some tenths of an eV by relaxing.", "At a charge of −1 the extra electrons spread widely from each of the search's usual starting structures that settled in PBEsol, whose conduction band lies too low. So four distorted starting structures were relaxed again at a k-point where that band lies 0.12 eV higher. None gave a settled structure with those electrons localised in the gap. A DX centre isn't ruled out."]}, "run_times": {"this_property": ["Our DFT code, HSE06 single point with band energies (40 atoms, 3×3×3 k-mesh, bands at 1 k-point): 2.8 min on 32 vCPUs (AMD EPYC).", "Our DFT code, r²SCAN single point with band energies (40 atoms, 32 k-points, bands at 4 k-points): 17 s on 4 vCPUs (AMD EPYC 9R45).", "Our DFT code, r²SCAN DFPT Γ-point phonons, permittivity and Born charges with their ground state (40 atoms, 3×3×3 k-mesh, further k-points of its own for the field's response): 12 min on 4 vCPUs (Intel Xeon Platinum 8259CL).", "pydefect, finite-size charge corrections, 12 runs: 2 to 3 s each on 4 vCPUs (AMD EPYC), summing to 27 s.", "Its runs, timed or not, include those on the perfect crystal, and the semilocal search for the defect's structures."]}}